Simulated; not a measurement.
{"formula": "KPtTeO6", "space_group": "P312", "property": "magnetic ground state among collinear orders", "method": {"name": "r²SCAN", "program": "dft", "known_error": "On oxides and halides that come out as metals without a U in our tests, it told rightly whether a magnet has a net moment or is an antiferromagnet in 25 of 44, and gave moments to 32 of 38 that have no magnetic order. Its competing phases and elements may have used any of our builds. Put on one zero, their energies agreed within 0.13 meV per atom in nine of ten, but about one magnetic run in fifty ended in another state."}, "notes": ["The moments are spins alone, and a site's is that within a sphere whose radius is about 0.4 of its atom's shortest bond.", "The values with spin–orbit coupling rest on a further run, with no atom moved and the spins started along c. All the others leave it out.", "The ground state's two gaps alone don't show whether spin–orbit coupling has inverted the bands.", "Without a U, r²SCAN can turn an insulating oxide or halide with moments into a metal.", "r²SCAN can give a metal moments that are too large, or that the real one lacks, and can choose the wrong order."], "caution": "Some of these results are doubtful; see the notes after them.", "values": {"magnetic_order": "ferromagnetic", "kind_of_order_is_decided_in_this_method": false, "net_moment_μB_per_formula_unit": 1.0, "magnetisation_T": 0.082, "site_moments_μB": {"Pt": 0.3, "O": [0.19, 0.06, 0.03]}, "spin_polarisation_at_fermi_level_percent": -99, "whole_band_gap_of_the_insulating_spin_eV": 2.78, "with_spin_orbit": {"sizes_of_spin_moments_μB": {"Pt": 0.28, "O": {"from": 0.03, "to": 0.17}}, "net_spin_moment_μB_per_formula_unit": 0.92}, "without_it_on_the_same_k_points": {"sizes_of_spin_moments_μB": {"Pt": 0.3, "O": {"from": 0.03, "to": 0.19}}, "net_spin_moment_μB_per_formula_unit": 1.0}, "list_of_orders": [{"order": "spins opposed in none of the Pt–Pt pairs at 5.18 Å and all at 6.02 Å", "energy_meV_per_magnetic_atom": 0.0}, {"order": "parallel spins", "energy_meV_per_magnetic_atom": 0}, {"order": "spins opposed in half of the Pt–Pt pairs at 5.18 Å and none at 6.02 Å", "energy_meV_per_magnetic_atom": 2.0}, {"order": "spins opposed in all of the Pt–Pt pairs at 5.18 Å and all at 6.02 Å", "energy_meV_per_magnetic_atom": 11.1}]}, "structure": {"cell": {"a": 5.207, "c": 6.022}, "sites": [["K", "1a", 0, 0, 0], ["Pt", "1d", "1/3", "2/3", 0.5], ["Te", "1f", "2/3", "1/3", 0.5], ["O", "6l", 0.3768, 0.0047, 0.68]], "relaxed_in": "r²SCAN", "starting_structure": "a calculated one from the Alexandria database"}, "ground_state": {"method": "r²SCAN", "program": "dft", "energy_above_hull_meV_per_atom": 34}, "notes_on_the_results": {"notes": ["By their coarse meshes of k-points, the list's energies can be several meV off.", "The polarisation is averaged over about 0.1 eV, and is negative since it favours the minority spin.", "The magnetic order is undecided, since the lowest states are too close to rank with confidence. One of them has opposed spins and no net moment, and the values are for another.", "This is the lowest state found from 13 collinear starts. The list's distances and energies, per Pt, are from rougher runs with fewer k-points, on one structure close to the final one. With the two compared states relaxed and with the full k-points, the best other state lies within 0.1 meV per Pt of it. The list leaves out further states, from +11.4 up.", "Parallel spins gain 6.4 meV per Pt on leaving the crystal's symmetry, under which the electrons share a degenerate level's orbitals equally. That comes from filling some of those orbitals rather than others, together with the distortion, and mostly from the filling if the atoms hardly move.", "A distortion to a lower symmetry strains the crystal by up to 1.6% and shifts atoms by up to 0.04 Å, which is averaged out in the structure that is given. Before that averaging, Pt has 6 O (2 at 1.95 and 4 at 2.00 Å).", "It is a half-metal, with its gap in the majority spin."]}}